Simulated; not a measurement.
{"formula": "CuAlSnSe4", "space_group": "I-4", "property": "Seebeck coefficient against doping and temperature", "of": {"carriers": "electrons"}, "method": {"name": "Boltzmann equation at a constant relaxation time, on HSE06's bands with spin–orbit coupling, as our own script fitted them to its levels and r²SCAN's", "program": "The DFT code and BoltzTraP2 26.3.1", "known_error": "In our tests on 16 doped crystals with gaps under 1 eV in r²SCAN, it missed 66 measured coefficients by 20 μV/K in the median, and nine in ten by under 70."}, "notes": ["BoltzTraP2 interpolated the bands from 229 k-points that symmetry leaves distinct, and misses further points near the edges by about 1 meV.", "Each mass is that of one parabolic band with as many electrons and the same conductivity or Seebeck coefficient.", "The values without an axis are for grains of all orientations side by side.", "While one sign of carrier conducts, the coefficient depends on how the relaxation time changes with energy, and not on its length. The second set of values has scattering in proportion to the density of states, which in doped crystals missed measurements by more, nearly always falling short, and sometimes had the wrong sign.", "Doping only moves the Fermi level in the static crystal's bands, which is crude at 10²¹ per cm³. Phonon drag and polarons are left out, and whether the crystal can be so doped or so heated isn't calculated.", "The remaining notes are on the crystal's structure and ground state.", "r²SCAN+rVV10 puts Cu's and Ag's filled d levels too high, so such a compound's gap is typically 0.6 to 1.1 eV too narrow, and can close."], "caution": "Some of these results are doubtful; see the notes after them.", "values": {"net_doping_per_cm3": [1e+18, 1e+19, 1e+20, 1e+21], "seebeck_coefficient_microvolt_per_K": {"300 K": [-294, -125, -83, -35], "600 K": [-431, -252, -151, -69], "900 K": [-552, -362, -212, -99]}, "seebeck_coefficient_with_scattering_by_density_of_states_microvolt_per_K": {"300 K": [-238, -73, 35, -2], "600 K": [-330, -142, 2, 2], "900 K": [-409, -215, -49, 4]}, "seebeck_coefficient_by_axis_microvolt_per_K": {"a": {"300 K": [-296, -127, -86, -41], "600 K": [-437, -258, -158, -77], "900 K": [-563, -373, -223, -107]}, "c": {"300 K": [-288, -118, -74, 16], "600 K": [-411, -230, -120, 4], "900 K": [-509, -317, -160, -19]}}, "conductivity_over_relaxation_time_1e18_per_ohm_m_s": {"300 K": [0.13, 1.2, 7.7, 40], "600 K": [0.1, 0.94, 6.8, 38], "900 K": [0.071, 0.69, 5.7, 35]}, "conductivity_over_relaxation_time_by_axis_1e18_per_ohm_m_s": {"a": {"300 K": [0.14, 1.4, 9.2, 54], "600 K": [0.12, 1.1, 8.2, 51], "900 K": [0.085, 0.83, 7.0, 47]}, "c": {"300 K": [0.096, 0.86, 4.8, 13], "600 K": [0.07, 0.64, 4.0, 11], "900 K": [0.043, 0.41, 2.9, 9.8]}}, "undoped_seebeck_coefficient_microvolt_per_K": {"900 K": -440}, "undoped_seebeck_coefficient_with_scattering_by_density_of_states_microvolt_per_K": {"900 K": -816}, "undoped_seebeck_coefficient_by_axis_microvolt_per_K": {"a": {"900 K": -530}, "c": {"900 K": -154}}, "undoped_conductivity_over_relaxation_time_1e18_per_ohm_m_s": {"900 K": 0.00043}, "undoped_conductivity_over_relaxation_time_by_axis_1e18_per_ohm_m_s": {"a": {"900 K": 0.00049}, "c": {"900 K": 0.00031}}, "undoped_carriers_of_each_sign_per_cm3": {"900 K": 4400000000000000.0}, "fermi_level_above_the_conduction_band_bottom_eV": {"300 K": [-0.02, 0.07, 0.23, 0.43], "600 K": [-0.11, 0.02, 0.19, 0.42], "900 K": [-0.26, -0.08, 0.13, 0.39]}, "conductivity_mass_in_electron_masses": {"300 K": [0.22, 0.24, 0.37, 0.7], "600 K": [0.28, 0.3, 0.42, 0.75], "900 K": [0.4, 0.41, 0.5, 0.81]}, "seebeck_mass_in_electron_masses": {"300 K": [0.21, 0.22, 0.63, 1.2], "600 K": [0.31, 0.34, 0.66, 1.2], "900 K": [0.53, 0.56, 0.76, 1.2]}, "highest_power_factor_over_relaxation_time_1e10_W_per_m_K2_s": {"300 K": 6.9, "600 K": 21, "900 K": 36}, "doping_at_that_power_factor_per_cm3": {"300 K": 3e+20, "600 K": 4e+20, "900 K": 5e+20}, "seebeck_coefficient_at_that_power_factor_microvolt_per_K": {"300 K": -65, "600 K": -103, "900 K": -128}, "with_a_coefficient_of_at_least_100_microvolt_per_K": {"highest_power_factor_over_relaxation_time_1e10_W_per_m_K2_s": {"300 K": 1.9}, "doping_at_that_power_factor_per_cm3": {"300 K": 2e+19}, "seebeck_coefficient_at_that_power_factor_microvolt_per_K": {"300 K": -100}}, "gap_of_these_bands_eV": 1.52}, "structure": {"cell": {"a": 5.561, "c": 11.12}, "sites": [["Cu", "2a", 0, 0, 0], ["Al", "2b", 0, 0, 0.5], ["Sn", "2c", 0, 0.5, 0.25], ["Se", "8g", 0.2257, 0.2719, 0.6244]], "relaxed_in": "r²SCAN+rVV10", "starting_structure": "a calculated one from the Materials Project"}, "ground_state": {"method": "r²SCAN+rVV10", "program": "dft", "energy_above_hull_meV_per_atom": 11, "magnetic_order": "none"}, "notes_on_the_results": {"notes": ["The bands are r²SCAN's, corrected by a fit to HSE06's own levels at 38 k-points. Near the edges the fit misses a point that is left out of it by about 4 meV, on average.", "The bands have a gap of 1.52 eV, against a gap of 0.89 eV in r²SCAN with spin–orbit coupling.", "Within 0.3 eV of their bottom, the conduction bands have minima at Γ (one valley), at the zone-boundary point k = (0.5, 0.5, 0) (2 valleys, 0.19 eV higher) and at the zone-boundary point k = (0, 0, 1) (one valley, 0.22 eV higher). Here k is in the reciprocal axes of the conventional cell. Valleys with a barrier of under 15 meV between them count as one.", "The undoped values hang on the gap, and the coefficient above all on the assumption that electrons and holes have the same relaxation time. At 900 K they hold only for a perfect crystal, since a real one's defects can outnumber so few carriers. At 900 K the coefficient can be tens of μV/K off, since the sums count no state over 18 kT from the Fermi level. At 300 and 600 K the gap is too wide for the sums to give them.", "The highest power factor is sought among the dopings of 10¹⁷ to 10²¹ per cm³ that give the coefficient the carriers' own sign, and leave the Fermi level within 0.5 eV of the gap. At 300 K its coefficient is under 100 μV/K in size, so the carriers' own conduction of heat would leave a poor thermoelectric."]}, "run_times": {"this_property": ["r²SCAN single point, 2 runs (7 atoms): 9 s (4×4×4 k-mesh) and 14 s (245 k-points) on 4 vCPUs (AMD EPYC).", "r²SCAN single point with band energies, 2 runs (7 atoms, 128 k-points): 9 s (bands at 3 k-points) and 23 s (bands at 126 k-points) on 4 vCPUs (AMD EPYC).", "r²SCAN+SOC single point with band energies, 5 runs (7 atoms, 128 k-points): from 8 s (bands at 3 k-points) to 68 s (bands at 101 k-points) on 16 vCPUs, summing to 2.4 min.", "Gaussian-process model of a hybrid's correction to the bands, 3 runs: 2 s each on 4 vCPUs (AMD EPYC), summing to 6 s.", "HSE06+SOC single point with band energies, 2 runs (7 atoms, 3×3×3 k-mesh, light settings): 2.2 min (bands at 14 k-points) and 3.3 min (bands at 18 k-points) on 16 vCPUs (Intel Xeon).", "BoltzTraP2, band interpolation and Boltzmann transport (7 atoms, 10 bands, 229 irreducible k-points): 19 s on 4 vCPUs (AMD EPYC).", "BoltzTraP2, band interpolation and search for valleys (7 atoms, 10 bands, 229 irreducible k-points): 18 s on 4 vCPUs (AMD EPYC).", "Together these used 2.2 vCPU-hours."]}}